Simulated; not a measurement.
{"formula": "CaAgO2", "space_group": "Cmmm", "property": "relaxed structure and formation energy", "method": {"name": "r²SCAN", "program": "dft", "known_error": "On oxides and halides in our tests, it missed measured formation enthalpies by 0.07 eV per atom and volumes by 1% on average. Its competing phases and elements may have used any of our builds. Put on one zero, their energies agreed within 0.13 meV per atom in nine of ten, but about one magnetic run in fifty ended in another state."}, "notes": ["A learned potential took the relaxation's first steps, and DFT finished it. No distortion of lower symmetry was looked for, except any that an order of spins or orbitals brings, so the crystal may be unstable against one.", "The hull is built from a list of measured and predicted phases of these elements, in the same method. Most of those were relaxed by a learned potential and then loosely by DFT, which in a few left the potential's cell as it was.", "In our tests the cohesive energies of 22 transition metals missed by 0.4 eV per atom on average, and a compound carries its elements' errors in proportion.", "The states at the Fermi level are averaged over about 0.1 eV.", "A label such as Ag1 counts that element's sites, in the structure's order.", "The formation energy is relative to fcc Ag, fcc Ca and O₂ molecules.", "The relaxed crystal is itself among the listed phases, one from the Materials Project."], "caution": "Some of these results are doubtful; see the notes after them.", "values": {"formation_energy_eV_per_atom": -1.716, "energy_above_hull_meV_per_atom": 20, "cohesive_energy_eV_per_atom": 4.37, "band_gap_eV": 0.0, "states_at_fermi_level_per_eV_per_atom": 0.2, "unenhanced_sommerfeld_coefficient_mJ_per_K2_per_mol_of_atoms": 0.46, "density_g_per_cm3": 5.66, "volume_Å3_per_atom": 13.19, "magnetic_order": "none", "dimensions_of_bonding": 3, "is_polar": false, "nearest_neighbours_Å": {"Ag–O": 2.12, "Ca–O": 2.37}, "neighbours": {"Ag1": "6 O (4 at 2.16 and 2 at 2.64 Å) [AgO₆ octahedron, uneven bonds, angles 80 to 100°]", "Ag2": "6 O (2 at 2.12 and 4 at 2.56 Å, the nearest two 180° apart) [AgO₆ octahedron, uneven bonds, angles 80 to 100°]", "Ca": "6 O (4 at 2.37 and 2 at 2.40 Å) [CaO₆ octahedron]", "O1": "4 Ag (2 at 2.16 and 2 at 2.56 Å) and 2 Ca at 2.40 Å", "O2": "2 Ag at 2.12 and 2.64 Å and 4 Ca at 2.37 Å"}, "shortest_distances_of_other_pairs_Å": {"Ag–Ag": 3.3, "Ca–Ca": 3.3, "Ag–Ca": 3.35}, "lowest_mixture_of_other_formulas": [{"formula": "CaAg2O4", "space_group": "I4_1/a", "share_of_atoms": 0.438, "formation_energy_eV_per_atom": -1.112, "structure_is_from": "the Materials Project"}, {"formula": "CaO", "space_group": "Fm-3m", "share_of_atoms": 0.333, "formation_energy_eV_per_atom": -3.219, "structure_is_from": "the Materials Project"}, {"formula": "CaAg6O4", "space_group": "Pnna", "share_of_atoms": 0.229, "formation_energy_eV_per_atom": -0.718, "structure_is_by_analogy": true}], "energy_above_that_mixture_meV_per_atom": 8}, "structure": {"cell": {"a": 6.707, "b": 9.529, "c": 3.302}, "sites": [["Ag", "2a", 0, 0, 0], ["Ag", "2b", 0.5, 0, 0], ["Ca", "4f", 0.25, 0.25, 0.5], ["O", "4h", 0.2082, 0, 0.5], ["O", "4i", 0, 0.2771, 0]], "relaxed_in": "r²SCAN", "before_relaxation": {"source": "a calculated one from the Materials Project", "space_group": "Cmmm", "cell": {"a": 6.725, "b": 9.55, "c": 3.303}, "sites": [["Ag", "2a", 0, 0, 0], ["Ag", "2b", 0.5, 0, 0], ["Ca", "4f", 0.25, 0.25, 0.5], ["O", "4h", 0.2075, 0, 0.5], ["O", "4i", 0, 0.2776, 0]]}}, "notes_on_the_results": {"notes": ["Through its 6 O, each Ag shares edges with 4 Ag and 8 Ca, and corners with 6 Ag (Ag–O–Ag 170 to 180°). Through its 6 O, Ca shares edges with 8 Ag and 4 Ca, and corners with 6 Ca (Ca–O–Ca 167°).", "The crystal lies 20 meV per atom above another structure of this formula, one built by analogy with a form of SrAgO₂, in space group C2/m. That structure has a formation energy of −1.736 eV per atom and 13.3 Å³ per atom, and is listed with 8 atoms in its primitive cell. On its own mesh of k-points, that structure's gap is 0.1 eV in r²SCAN (a full calculation, which looks between those k-points, may find it up to 1 eV narrower, or closed).", "No lower state came from starting with parallel or opposed spins.", "Its electrons could fill whole bands, but these overlap the next by at least 0.77 eV.", "By the formula's charges, there are holes on its Ag or its anions, which r²SCAN may spread too far. So the real crystal may have moments or a gap, as most other salts with such holes do in our calculations."]}, "run_times": {"relaxation_and_ground_state": ["The learned potential PET-MAD, first guess at the structure, which DFT may not use (8 atoms): 15 s on 4 vCPUs (AMD EPYC).", "r²SCAN single point, 17 runs: from 6 s (8 atoms, 180 k-points, light settings) to 21 s (16 atoms, 108 k-points, spin-polarised, light settings) on 4 vCPUs (AMD EPYC), summing to 4.0 min.", "r²SCAN relaxation (8 atoms, 336 k-points, 5 steps): 8 s on 16 vCPUs (AMD EPYC).", "r²SCAN single point with band energies (8 atoms, 384 k-points, bands at 336 k-points): 8 s on 16 vCPUs (AMD EPYC).", "Together these used 21 vCPU-minutes."]}}